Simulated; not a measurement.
{"formula": "AgRuO4", "space_group": "P-1", "property": "orbital make-up of the electronic states", "method": {"name": "r²SCAN, with Löwdin's projections of the states", "program": "our DFT code", "known_error": "In our tests on 61 crystals, our DFT code and VASP agreed within 0.05 eV on a centre and 1 point on a share nine times in ten, but another choice of orbitals often changes a share by 10 to 60% of itself, and typically moves a centre by 0.1 eV, or by 0.3 for an early metal's d and 0.7 for a metal's p."}, "notes": ["Our DFT code projects the states on free atoms' orbitals, made orthogonal by Löwdin's method, and our own script averages over energy, so counts and shares are approximate.", "A shell's centre is the mean energy of the middle 80% of its filled states, over all its element's atoms, and its marks are the means around their 10% and 90% points. Its count includes its share of the bonds, so a formally empty shell has one too.", "What a shell has below the lowest energy that is counted, as in the 2s bands of N, O and F, is left out, so its count can be short.", "Energies are from the valence-band top, and states are counted down to −12 eV. A shell may have gaps between its marks, so its centre is a mean and needn't be a level. Weight in a distant band can pull a mark far out, and the centre too.", "The shares of the highest filled and the lowest empty state are means over any states that are degenerate with them. Those within 0.3 eV can differ, since a flatter band nearby can outweigh that state.", "The rest of the states lies in shells that aren't named, such as most elements' outer s, or in no orbital, as between the atoms. Most metals' empty p shells aren't projected on, so their neighbours' counts and shares take in part of that weight.", "The remaining notes are on the crystal's structure and ground state.", "r²SCAN can choose the wrong magnetic order, or give one to a crystal that really has none."], "caution": "The crystal's structure or ground state is in some doubt; see the notes after the results.", "structure": {"cell": {"a": 4.906, "b": 5.379, "c": 6.427, "alpha": 68.25, "beta": 74.35, "gamma": 88.49}, "sites": [["Ag", "2i", 0.146, 0.3538, 0.296], ["Ru", "2i", 0.2961, 0.0986, 0.832], ["O", "2i", -0.0021, 0.1627, 0.0928], ["O", "2i", 0.1991, 0.3788, 0.6229], ["O", "2i", 0.4252, 0.7666, 0.0898], ["O", "2i", 0.4381, -0.0006, 0.4131]], "relaxed_in": "r²SCAN", "starting_structure": "a calculated one from the Alexandria database"}, "values": {"filled_shells": {"Ag 4d": {"electrons_per_atom": 9.6, "centre_eV": -2.59, "lower_mark_eV": -4.7, "upper_mark_eV": -1.3}, "Ru 4d": {"electrons_per_atom": 5.6, "centre_eV": -4.72, "lower_mark_eV": -7.5, "upper_mark_eV": -0.8}, "O 2p": {"electrons_per_atom": 4.6, "centre_eV": -4.38, "lower_mark_eV": -7.4, "upper_mark_eV": -1.3}}, "shares_within_0.3_eV_of_the_valence_band_top_percent": {"O 2p": 49, "Ru 4d": 33, "Ag 4d": 14, "the rest": 4}, "shares_within_0.3_eV_of_the_conduction_band_bottom_percent": {"Ru 4d": 47, "O 2p": 45, "Ag 4d": 4, "the rest": 5}, "shares_of_the_highest_filled_state_percent": {"O 2p": 54, "Ru 4d": 27, "Ag 4d": 16, "the rest": 3}, "shares_of_the_lowest_empty_state_percent": {"Ru 4d": 48, "O 2p": 44, "Ag 4d": 5, "the rest": 4}}, "ground_state": {"method": "r²SCAN", "program": "our DFT code", "energy_above_hull_meV_per_atom": 49, "magnetic_order": "antiferromagnetic"}, "notes_on_the_results": {"notes": ["The remaining notes are on the crystal's structure and ground state.", "Another structure of this formula, one from the Materials Project in space group I4_1/a, lies 32 meV per atom below the crystal.", "Without a U, the gap in r²SCAN of a compound with moments on an open d shell can be several times too narrow.", "The ground state leaves out spin–orbit coupling, which is strong on Ru, and can change or remove the moments, and with them the order and any gap."]}, "run_times": {"this_property": ["Our DFT code, r²SCAN single point with density of states (12 atoms, 180 k-points, 1,320-point k-mesh for the density of states, spin-polarised): 1.7 min on 16 vCPUs (AMD EPYC)."]}}